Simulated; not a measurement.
{"formula": "LaMgPdAg", "space_group": "R3m", "property": "relaxed structure and formation energy", "method": {"name": "r²SCAN", "program": "dft", "known_error": "On alloys and other crystals with few anions or none in our tests, it missed measured formation enthalpies by 0.05 eV per atom and volumes by 1.5% on average. Its competing phases and elements may have used any of our builds. Put on one zero, their energies agreed within 0.13 meV per atom in nine of ten, but about one magnetic run in fifty ended in another state."}, "notes": ["A learned potential took the relaxation's first steps, and DFT finished it. No distortion of lower symmetry was looked for, except any that an order of spins or orbitals brings, so the crystal may be unstable against one.", "The hull is built from a list of measured and predicted phases of these elements, in the same method. Most of those were relaxed by a learned potential and then loosely by DFT, which in a few left the potential's cell as it was.", "In our tests the cohesive energies of 22 transition metals missed by 0.4 eV per atom on average, and a compound carries its elements' errors in proportion.", "The states at the Fermi level are averaged over about 0.1 eV.", "Our list of phases has no other structure of this formula, so none was compared."], "structure": {"cell": {"a": 4.679, "c": 14.553}, "sites": [["La", "3a", 0, 0, 0], ["Mg", "3a", 0, 0, 0.4899], ["Pd", "3a", 0, 0, 0.7907], ["Ag", "3a", 0, 0, 0.2128]], "relaxed_in": "r²SCAN", "before_relaxation": {"source": "a calculated one from the Alexandria database", "space_group": "R3m", "cell": {"a": 4.714, "c": 14.445}, "sites": [["La", "3a", 0, 0, 0], ["Mg", "3a", 0, 0, 0.4901], ["Pd", "3a", 0, 0, 0.7871], ["Ag", "3a", 0, 0, 0.2154]]}}, "values": {"formation_energy_eV_per_atom": -0.515, "energy_above_hull_meV_per_atom": 31, "cohesive_energy_eV_per_atom": 3.67, "band_gap_eV": 0.0, "states_at_fermi_level_per_eV_per_atom": 0.54, "unenhanced_sommerfeld_coefficient_mJ_per_K2_per_mol_of_atoms": 1.26, "density_g_per_cm3": 6.82, "volume_Å3_per_atom": 22.99, "magnetic_order": "none", "dimensions_of_bonding": 3, "is_polar": true, "nearest_neighbours_Å": {"Mg–Pd": 2.74, "Mg–Ag": 2.82, "La–Pd": 3.05}, "neighbours": {"La": "4 Pd (1 at 3.05 and 3 at 3.25 Å), 4 Ag (1 at 3.10 and 3 at 3.22 Å) and 6 Mg (3 at 3.53 and 3 at 3.73 Å)", "Mg": "3 Pd at 2.74 Å, 3 Ag at 2.82 Å and 6 La (3 at 3.53 and 3 at 3.73 Å)", "Pd": "3 Mg at 2.74 Å, 3 Ag at 2.99 Å and 4 La (1 at 3.05 and 3 at 3.25 Å)", "Ag": "3 Mg at 2.82 Å, 3 Pd at 2.99 Å and 4 La (1 at 3.10 and 3 at 3.22 Å)"}, "lowest_mixture_of_other_formulas": [{"formula": "La2MgPd2", "space_group": "P4/mbm", "share_of_atoms": 0.417, "formation_energy_eV_per_atom": -0.737, "structure_is_by_analogy": true}, {"formula": "LaMg2Ag4", "space_group": "I4/mmm", "share_of_atoms": 0.389, "formation_energy_eV_per_atom": -0.273, "structure_is_from": "OQMD"}, {"formula": "MgPd", "space_group": "Pm-3m", "share_of_atoms": 0.111, "formation_energy_eV_per_atom": -0.717, "structure_is_from": "the Materials Project"}, {"formula": "LaPdAg", "space_group": "Pnma", "share_of_atoms": 0.083, "formation_energy_eV_per_atom": -0.636, "structure_is_by_analogy": true}], "energy_above_that_mixture_meV_per_atom": 31}, "notes_on_the_results": {"notes": ["The formation energy is relative to double hcp La, hcp Mg, fcc Pd (ferromagnetic in r²SCAN, unlike the real metal; the moments lower that metal by about 10 meV per Pd atom) and fcc Ag.", "No lower state came from starting with parallel or opposed spins."]}, "run_times": {"relaxation_and_ground_state": ["The learned potential PET-MAD, first guess at the structure, which DFT may not use (4 atoms): 14 s on 4 vCPUs (AMD EPYC).", "r²SCAN single point, 7 runs: from 6 s (4 atoms, 432 k-points, light settings) to 24 s (8 atoms, 256 k-points, spin-polarised, light settings) on 4 vCPUs (AMD EPYC), summing to 82 s.", "r²SCAN single point, 2 runs (8 atoms, spin-polarised, light settings): 13 s (216 k-points) and 15 s (256 k-points) on 16 vCPUs (AMD EPYC).", "r²SCAN relaxation (4 atoms, 448 k-points, 5 steps): 17 s on 4 vCPUs (AMD EPYC).", "r²SCAN relaxation (4 atoms, 2,560 k-points, 5 steps): 20 s on 16 vCPUs (AMD EPYC).", "r²SCAN single point with band energies (4 atoms, 675 k-points, bands at 264 k-points): 24 s on 4 vCPUs (AMD EPYC).", "Together these used 22 vCPU-minutes."]}}